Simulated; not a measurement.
{"material": "amorphous Zr₀.₇Al₀.₃O₁.₁₃N₀.₄₈ on 4H-SiC", "family": "amorphous insulators on GaN and silicon carbide", "design": {"channel": "4H-SiC", "host": "Zr", "guest": "Al", "share": 0.3, "nitrogen": 0.3}, "what": "one cell of amorphous Zr₀.₇Al₀.₃O₁.₁₃N₀.₄₈", "formula": "Al12Zr29N20O46", "method": "Quenched from the melt with the learned potential PET-MAD, which also gave the vibrations, and relaxed with its cell in r²SCAN (our DFT code). The gap with vibrations is from one snapshot, so its difference from the gap at rest is noisy. A gap is at Γ. It passes over one filled level for every 20 anions, and up to as many empty ones that are spread over fewer than ten atoms. The optical permittivity is from r²SCAN in VASP.", "check_against_measurements": {"summary": "Barriers for holes were compared with 18 photoemission values from three groups, mostly of simple oxides on GaN. A change of insulator within one group's values was 0.63 eV off, against 1.03 eV for predicting no change, but among the metal oxides alone it was hardly better than predicting no change. Barriers for electrons failed the same check (1.6 eV off, no better than no change), and oxynitrides, the interface's own dipole and the other properties are unchecked.", "properties": {"barrier for holes": {"bar": "missed, with an error in a change of 0.63 eV, where 0.5 was allowed and predicting no change gives 1.03", "least_change_taken_as_resolved": "0.65 eV"}}, "failed": {"barrier for electrons": "an error in a change of 1.63 eV, against a bar of 0.50 and 1.60 for predicting no change"}}, "known_limit": "Against 12 measured cases on GaN and SiC, ten of this method's conduction edges were within about 0.8 eV, as often high as low. MgO's was about 3 eV too low, and that of an oxide of Al and Ti 1.5 eV too high. So a change in the barrier for electrons between insulators was no better than predicting none.", "caveats": ["By our own rule, a cell is partly crystallised if its cations' strongest Bragg peak is over half a perfect crystal's. Glassy ones have 0.15 to 0.4 of it, and some lie between.", "The hybrid's gaps of these glasses can miss those of real films by about 2 eV either way. Silica's is 9.9 eV against a measured 8.9 (Afanas'ev and Stesmans, 2000), and MgO's barriers on GaN are 2.3 eV for holes and 0.1 for electrons, against a measured 1.2 and 2.8 (Supardan and colleagues, 2019)."], "quench_ps": 13.8, "partly_crystallised": false, "density_g_cm3": 4.625, "optical_permittivity_zz": 4.896, "gap_ev": {"r2scan": 3.014, "hse06": 3.864, "dielectric_dependent_pbe0": 4.244, "dielectric_dependent_pbe0_with_vibrations": 4.02}, "cations": {"Al": {"anions_around": 4.167, "median_bond_angstrom": 1.813}, "Zr": {"anions_around": 6.034, "median_bond_angstrom": 2.15}}, "largest_force_left_ev_angstrom": 0.042, "structure_from_learned_potential": {"lattice_angstrom": [[11.274, 0.0, 0.0], [0.0, 11.274, 0.0], [0.0, 0.0, 11.274]], "sites_fractional": [["Zr", 0.8438, 0.5613, 0.8902], ["Zr", 0.4915, 0.9006, 0.516], ["Al", 0.641, 0.8758, 0.2596], ["Zr", 0.1877, 0.7434, 0.4328], ["N", 0.9019, 0.9182, 0.5815], ["Zr", 0.39, 0.3034, 0.0873], ["Zr", 0.1913, 0.2284, 0.6544], ["Zr", 0.9682, 0.5544, 0.3939], ["N", 0.9059, 0.1997, 0.1795], ["O", 0.039, 0.4177, 0.9824], ["O", 0.848, 0.5369, 0.2307], ["Zr", 0.3329, 0.9917, 0.0217], ["O", 0.4646, 0.3492, 0.4758], ["Zr", 0.7933, 0.8857, 0.9126], ["N", 0.868, 0.3993, 0.7516], ["O", 0.1754, 0.6359, 0.0522], ["O", 0.2146, 0.731, 0.8092], ["O", 0.0083, 0.3847, 0.3051], ["N", 0.1041, 0.9105, 0.4188], ["Zr", 0.5998, 0.7002, 0.7407], ["O", 0.4139, 0.0736, 0.4755], ["Al", 0.5567, 0.9515, 0.805], ["N", 0.8151, 0.0302, 0.024], ["N", 0.8764, 0.6752, 0.5154], ["O", 0.1333, 0.1252, 0.3097], ["Zr", 0.5469, 0.7108, 0.0291], ["Zr", 0.1457, 0.9393, 0.2346], ["Zr", 0.0815, 0.0379, 0.8576], ["O", 0.7175, 0.3291, 0.1945], ["Al", 0.0648, 0.9501, 0.5749], ["Al", 0.951, 0.0589, 0.107], ["N", 0.7206, 0.9705, 0.7758], ["N", 0.4735, 0.3708, 0.9323], ["N", 0.1, 0.3983, 0.6885], ["N", 0.2463, 0.491, 0.8525], ["O", 0.3258, 0.8162, 0.5318], ["Al", 0.3715, 0.5156, 0.2146], ["O", 0.8693, 0.0731, 0.3946], ["O", 0.2447, 0.2826, 0.4753], ["Zr", 0.589, 0.3756, 0.3355], ["Al", 0.719, 0.1093, 0.4081], ["O", 0.4038, 0.6426, 0.1384], ["N", 0.6733, 0.2566, 0.4617], ["O", 0.2655, 0.4263, 0.122], ["Al", 0.1827, 0.4897, 0.0005], ["Al", 0.3271, 0.4264, 0.4821], ["O", 0.6479, 0.0294, 0.5222], ["Zr", 0.6277, 0.4073, 0.0351], ["O", 0.6017, 0.2163, 0.0194], ["N", 0.9791, 0.8854, 0.8475], ["Zr", 0.7231, 0.1437, 0.1267], ["O", 0.4539, 0.8537, 0.7204], ["O", 0.6008, 0.2951, 0.7134], ["O", 0.7568, 0.802, 0.3403], ["O", 0.3058, 0.0276, 0.2046], ["Zr", 0.2696, 0.8664, 0.7121], ["Zr", 0.5254, 0.2003, 0.5757], ["O", 0.0084, 0.2302, 0.5419], ["O", 0.786, 0.7067, 0.7861], ["O", 0.6061, 0.816, 0.8934], ["N", 0.3577, 0.2633, 0.7185], ["Zr", 0.9263, 0.7525, 0.6712], ["O", 0.1088, 0.7909, 0.6188], ["Zr", 0.0746, 0.7491, 0.9363], ["O", 0.6664, 0.5776, 0.9629], ["Zr", 0.4759, 0.1955, 0.8491], ["Al", 0.741, 0.9433, 0.6211], ["N", 0.1637, 0.0335, 0.6684], ["O", 0.1174, 0.5843, 0.4945], ["O", 0.3226, 0.5117, 0.6162], ["O", 0.3359, 0.1741, 0.9801], ["O", 0.4876, 0.0222, 0.9278], ["Zr", 0.9184, 0.8676, 0.3934], ["O", 0.9635, 0.9396, 0.2122], ["Al", 0.0164, 0.358, 0.8318], ["Al", 0.9648, 0.3652, 0.6103], ["O", 0.521, 0.8512, 0.3549], ["Zr", 0.9052, 0.3773, 0.1471], ["N", 0.6395, 0.8061, 0.5842], ["Zr", 0.9891, 0.2085, 0.3633], ["O", 0.6652, 0.0387, 0.2677], ["N", 0.9935, 0.7148, 0.3058], ["N", 0.6485, 0.5584, 0.6334], ["O", 0.2462, 0.7819, 0.268], ["Zr", 0.1684, 0.5666, 0.7027], ["O", 0.509, 0.0745, 0.7086], ["O", 0.8108, 0.41, 0.9957], ["Zr", 0.7244, 0.3986, 0.6279], ["O", 0.2471, 0.9639, 0.8678], ["O", 0.0632, 0.2099, 0.8151], ["O", 0.4729, 0.6199, 0.832], ["N", 0.5086, 0.4336, 0.1705], ["Zr", 0.8495, 0.7046, 0.1781], ["O", 0.4027, 0.8302, 0.0432], ["N", 0.6762, 0.7869, 0.1267], ["Al", 0.2825, 0.7404, 0.1153], ["O", 0.0066, 0.6255, 0.7943], ["O", 0.3222, 0.5191, 0.3585], ["Zr", 0.3119, 0.1519, 0.3545], ["O", 0.1775, 0.8567, 0.0661], ["O", 0.0899, 0.0648, 0.0378], ["N", 0.9115, 0.6899, 0.0082], ["Zr", 0.4035, 0.4577, 0.7845], ["O", 0.6369, 0.5331, 0.3781], ["O", 0.8699, 0.4296, 0.5048], ["Zr", 0.6983, 0.6643, 0.4823], ["O", 0.4245, 0.2363, 0.256]]}, "structure_after_r2scan": {"lattice_angstrom": [[11.278, -0.325, 0.062], [-0.325, 11.44, -0.164], [0.062, -0.164, 11.101]], "sites_fractional": [["Zr", 0.838, 0.5612, 0.883], ["Zr", 0.4899, 0.8948, 0.498], ["Al", 0.6496, 0.8734, 0.2447], ["Zr", 0.1719, 0.7581, 0.4304], ["N", 0.9, 0.9213, 0.5825], ["Zr", 0.3764, 0.3111, 0.0934], ["Zr", 0.1887, 0.2318, 0.6652], ["Zr", 0.9667, 0.5571, 0.3947], ["N", 0.9008, 0.2002, 0.1766], ["O", 0.0403, 0.4107, 0.9901], ["O", 0.8521, 0.5387, 0.2314], ["Zr", 0.3388, 0.9864, 0.025], ["O", 0.4707, 0.3377, 0.4856], ["Zr", 0.7875, 0.8768, 0.9206], ["N", 0.8598, 0.3995, 0.7529], ["O", 0.1742, 0.6387, 0.0512], ["O", 0.2171, 0.7316, 0.7983], ["O", 0.0069, 0.3885, 0.3046], ["N", 0.1008, 0.9265, 0.4159], ["Zr", 0.6006, 0.7161, 0.7366], ["O", 0.4164, 0.0675, 0.4742], ["Al", 0.5555, 0.9549, 0.8086], ["N", 0.8192, 0.0324, 0.0128], ["N", 0.8739, 0.683, 0.5119], ["O", 0.1322, 0.131, 0.3025], ["Zr", 0.5419, 0.703, 0.0226], ["Zr", 0.1377, 0.9412, 0.2267], ["Zr", 0.0796, 0.0383, 0.864], ["O", 0.713, 0.3227, 0.1897], ["Al", 0.0623, 0.9632, 0.5762], ["Al", 0.9467, 0.0576, 0.1112], ["N", 0.7154, 0.9472, 0.7722], ["N", 0.4703, 0.3703, 0.9404], ["N", 0.0927, 0.3949, 0.7008], ["N", 0.2513, 0.4953, 0.8582], ["O", 0.3218, 0.8206, 0.5267], ["Al", 0.3796, 0.5197, 0.2225], ["O", 0.8715, 0.0697, 0.3909], ["O", 0.2456, 0.2753, 0.4833], ["Zr", 0.583, 0.3603, 0.333], ["Al", 0.7223, 0.104, 0.3995], ["O", 0.4028, 0.647, 0.1467], ["N", 0.6746, 0.2474, 0.4539], ["O", 0.2625, 0.4354, 0.1276], ["Al", 0.1816, 0.4924, 0.0061], ["Al", 0.3376, 0.4132, 0.4892], ["O", 0.6503, 0.0238, 0.5179], ["Zr", 0.6307, 0.406, 0.0354], ["O", 0.6268, 0.2237, 0.9858], ["N", 0.9797, 0.8801, 0.8504], ["Zr", 0.722, 0.144, 0.1086], ["O", 0.4518, 0.8605, 0.7182], ["O", 0.5962, 0.3047, 0.7106], ["O", 0.7544, 0.7988, 0.3328], ["O", 0.3055, 0.0249, 0.2087], ["Zr", 0.2688, 0.8734, 0.7094], ["Zr", 0.5338, 0.1921, 0.5744], ["O", 1.0, 0.236, 0.5385], ["O", 0.7842, 0.7111, 0.7912], ["O", 0.5953, 0.8195, 0.8992], ["N", 0.3526, 0.2624, 0.7315], ["Zr", 0.9288, 0.7595, 0.6739], ["O", 0.1043, 0.812, 0.6161], ["Zr", 0.0782, 0.7485, 0.9331], ["O", 0.6681, 0.5725, 0.9686], ["Zr", 0.4782, 0.1967, 0.8559], ["Al", 0.7388, 0.9385, 0.6141], ["N", 0.1628, 0.0439, 0.6764], ["O", 0.1158, 0.5945, 0.4966], ["O", 0.3262, 0.501, 0.6227], ["O", 0.342, 0.1683, 0.9913], ["O", 0.4957, 0.0255, 0.9372], ["Zr", 0.9145, 0.8724, 0.3947], ["O", 0.953, 0.9323, 0.2058], ["Al", 0.0008, 0.3502, 0.8394], ["Al", 0.9602, 0.3662, 0.6127], ["O", 0.5213, 0.8506, 0.3337], ["Zr", 0.9058, 0.3791, 0.1469], ["N", 0.6308, 0.8007, 0.5674], ["Zr", 0.9908, 0.2118, 0.3591], ["O", 0.67, 0.0359, 0.2544], ["N", 0.998, 0.7215, 0.3083], ["N", 0.6527, 0.5655, 0.6396], ["O", 0.2431, 0.7903, 0.269], ["Zr", 0.1743, 0.5583, 0.7068], ["O", 0.5208, 0.0807, 0.7172], ["O", 0.8151, 0.4175, 0.9966], ["Zr", 0.7203, 0.408, 0.6238], ["O", 0.246, 0.9657, 0.8705], ["O", 0.0485, 0.2056, 0.8276], ["O", 0.483, 0.6216, 0.8403], ["N", 0.5085, 0.4346, 0.1732], ["Zr", 0.8561, 0.7041, 0.176], ["O", 0.404, 0.8273, 0.0437], ["N", 0.691, 0.7876, 0.1081], ["Al", 0.2836, 0.7416, 0.1194], ["O", 0.0057, 0.6283, 0.7839], ["O", 0.3394, 0.5033, 0.3683], ["Zr", 0.3096, 0.1448, 0.3591], ["O", 0.1815, 0.8542, 0.0642], ["O", 0.0909, 0.0562, 0.0504], ["N", 0.919, 0.6818, 0.006], ["Zr", 0.4062, 0.454, 0.7919], ["O", 0.6444, 0.5123, 0.3876], ["O", 0.8744, 0.4371, 0.5092], ["Zr", 0.698, 0.6593, 0.4776], ["O", 0.42, 0.2381, 0.2589]]}, "run_times": ["r²SCAN and HSE06 on the channel's crystal in our DFT code (8 atoms): 8 s on 16 vCPUs (Intel Xeon).", "melt, quench and vibrations of the glass with PET-MAD, 6 runs (107 atoms): 2,215 to 2,311 s each on 4 vCPUs (AMD EPYC).", "r²SCAN relaxation of the glass in our DFT code, 6 runs (107 atoms): 127 to 222 s each on 16 vCPUs (AMD EPYC, Intel Xeon).", "levels of the glass in our DFT code, once with HSE06 and twice with dielectric-dependent PBE0, 6 runs (107 atoms): 188 to 457 s each on 16 vCPUs (AMD EPYC, Intel Xeon).", "melt and quench of the insulator on the channel with PET-MAD, 10 runs (283 atoms): 1,359 to 3,996 s each on 16 vCPUs (AMD EPYC).", "r²SCAN relaxation of the stack in our DFT code, 10 runs (379 atoms): 207 to 467 s each on 16 vCPUs (AMD EPYC, Intel Xeon)."]}